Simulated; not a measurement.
{"formula": "AlSbI6", "space_group": "C2/m", "property": "Bader charges", "method": {"name": "r²SCAN+rVV10, with Bader's analysis of the density", "program": "our DFT code", "known_error": "In our tests on over 100 crystals, our DFT code's and VASP's mean charges of an element differed by 0.01 e in the median, and by about 0.3 e at most, in perchlorates, where our DFT code's match a calculation with all the electrons."}, "notes": ["Sites are numbered by element in the order of the structure's list, and are given only where an element's atoms differ by 0.05 e or more.", "A Bader charge is not an oxidation state: in a salt it's usually smaller, and in an alloy it also counts how the atoms share the space.", "Our own script averages the atoms' charges, and gives any maximum of the density on a bond between two like atoms of a non-metal or metalloid to those atoms.", "The values leave out spin–orbit coupling.", "The remaining notes are on the crystal's structure and ground state.", "In a crystal of molecules, the gap in r²SCAN+rVV10 was typically 35 to 45% narrower than by G₀W₀ in our tests.", "With spin–orbit coupling a gap in r²SCAN+rVV10 is usually too narrow, so it needn't be nearer the real one than the gap without."], "structure": {"cell": {"a": 15.704, "b": 13.087, "c": 7.286, "beta": 115.61}, "sites": [["Al", "4i", 0.2034, 0, 0.369], ["Sb", "4g", 0, 0.199, 0], ["I", "4i", 0.1473, 0, 0.9805], ["I", "4i", 0.378, 0, 0.5551], ["I", "8j", 0.1165, 0.3339, 0.9314], ["I", "8j", 0.1307, 0.1593, 0.4605]], "relaxed_in": "r²SCAN+rVV10", "starting_structure": "a measured one from the Crystallography Open Database"}, "values": {"mean_charges_e": {"Al": 2.18, "Sb": 1.01, "I": -0.53}, "charges_of_unlike_sites_e": {"I1": -0.66, "I2": -0.71, "I3": -0.32, "I4": -0.59}, "mean_basin_volumes_Å3": {"Al": 6.9, "Sb": 25.0, "I": 50.7}}, "ground_state": {"method": "r²SCAN+rVV10", "program": "our DFT code", "energy_above_hull_meV_per_atom": 5, "magnetic_order": "none"}, "run_times": {"this_property": ["Our DFT code, r²SCAN+rVV10 single point with Bader charges (16 atoms, 75 k-points): 24 s on 16 vCPUs (AMD EPYC)."]}}